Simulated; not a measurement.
{"formula": "Ta5MnRu6", "space_group": "Immm", "property": "magnetocrystalline anisotropy and orbital moments", "method": {"name": "r²SCAN with spin–orbit coupling, in the projected form, by second variation, summed by tetrahedra", "program": "dft", "known_error": "On 20 ferromagnetic metals in our tests, given their measured structures and orders, it had the measured easy direction for 16 and the anisotropy constant within a factor of two for 10, but another order can reverse its sign. r²SCAN has no unique form for spins that can tilt. On 60 random magnets with small cells, in the DFT code but with smearing, older PAW data and coarser k-meshes, the spin–orbit part in its multicollinear form, which we trust less, differed from the projected form's by a median of 21%, and had the other sign for 6. In the projected form, second variation came within 10% of self-consistent runs for 56 of the 58 of those that had both."}, "notes": ["The anisotropy field is 2K/M, the magnetic hardness is √(K/μ₀M²), and the bound on the energy product is for a coercivity as large as that field.", "With so heavy an element, second variation can be a third off a self-consistent result.", "The anisotropy is for 0 K, and includes the dipolar energy. We haven't tested the orbital moments against measurements.", "An element's sites are numbered as they come in the structure.", "The remaining notes are on the crystal's structure and ground state.", "r²SCAN can give a metal moments that are too large, or that the real one lacks, and can choose the wrong order."], "structure": {"cell": {"a": 4.448, "b": 6.255, "c": 13.325}, "sites": [["Ta", "2a", 0, 0, 0], ["Ta", "4i", 0, 0, 0.337], ["Ta", "4j", 0.5, 0, 0.1652], ["Mn", "2d", 0.5, 0, 0.5], ["Ru", "4h", 0, 0.2514, 0.5], ["Ru", "8l", 0, 0.2492, 0.1686]], "relaxed_in": "r²SCAN", "starting_structure": "a calculated one from the Alexandria database"}, "values": {"anisotropy_constant_MJ_per_m3": 0.2, "anisotropy_energy_meV_per_magnetic_atom": 0.23, "easy_axis": "c", "hard_axis": "b", "direction_is_clear_of_the_k_point_error": true, "anisotropy_field_T": 1.3, "magnetic_hardness_parameter": 1.34, "bound_on_the_energy_product_kJ_per_m3": 28, "spin_magnetisation_T": 0.37, "orbital_moments_μB": {"spins along c": {"Ta2": 0.009, "Ta3": 0.003, "Mn": 0.019, "Ru1": 0.012, "Ru2": 0.011}, "spins along a": {"Ta2": 0.004, "Ta3": 0.006, "Mn": 0.02, "Ru1": 0.012, "Ru2": 0.012}}}, "ground_state": {"method": "r²SCAN", "program": "dft", "energy_above_hull_meV_per_atom": 20, "magnetic_order": "ferromagnetic"}, "notes_on_the_results": {"notes": ["Spin–orbit coupling is added to the collinear state by second variation. In r²SCAN the spin moments within atomic spheres are Mn 3.99, Ru1 0.40, Ru2 0.35 μB. The magnetic atoms are taken to be those of Mn.", "The easiest direction is c. Spins along a cost 0.230 meV per magnetic atom more, and along b, the hardest, 0.520. The barrier between the first two is K = 0.199 MJ/m³, to within about 0.037 from the k-points and how they are summed.", "In meV per magnetic atom, the energy along a less that along c is made of +0.245 from spin–orbit coupling in second variation with smearing, +0.013 from removing the smearing and −0.028 from the dipolar fields between the atoms (without a sample's shape). Half the change in each element's spin–orbit energy is Ta +0.104, Mn −0.025, Ru +0.139. That splits what two elements cause together equally between them, and would add up to the first part if second order were exact.", "Orbital moments are means over a site's atoms, projected on orthogonalised (Löwdin) atomic orbitals, in second variation, and positive where parallel to the atom's spin.", "The dipolar part is summed over the spin density of the run without spin–orbit coupling. It leaves out each atom's field on itself, taking an atom to be all the points that lie nearest to it.", "In its projected form, r²SCAN sees the spin density only along the direction that is being tested, so a tilt of the spins away from that direction has no exchange field.", "The finest k-mesh has 6,561 points. The directions' energies are summed on it by tetrahedra, which have no smearing but converge more slowly with the k-mesh. The density, the spin and orbital moments and the elements' shares have a Gaussian smearing of 0.1 eV. The PAW data and the cutoff, of 528 eV, are the defaults of the DFT code."]}, "run_times": {"this_property": ["r²SCAN single point (12 atoms, 243 k-points, spin-polarised): 30 s on 8 vCPUs (Intel Xeon).", "NumPy and SciPy, dipolar sum over the spin density: 5 s on 8 vCPUs (Intel Xeon).", "r²SCAN single point with force-theorem magnetic anisotropy, continued from the converged state, 2 runs (12 atoms, 243 k-points, spin-polarised): 6.2 min (1,944-point k-mesh for the non-self-consistent bands) and 20 min (6,561-point k-mesh for the non-self-consistent bands) on 8 vCPUs (Intel Xeon).", "Together these used 3.6 vCPU-hours."]}}